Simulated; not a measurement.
{"formula": "Ca3NiCu8", "space_group": "R-3m", "property": "plasma frequency and Fermi velocity", "method": {"name": "r²SCAN", "program": "The DFT code and BoltzTraP2 26.3.1", "known_error": "In our tests on 28 metals, its plasma frequencies missed the measured ones by 13% in the median and were mostly too high, most of all in the magnets Fe and FeSn, at 1.7 and 2.6 times the measured."}, "notes": ["BoltzTraP2 interpolated the bands from 2128 irreducible k-points. The sums over the Fermi surface are at 300 K, without spin–orbit coupling. The plasma frequency is Drude's, unscreened. All electrons are taken to have one mean free path λ, which isn't calculated. Correlations that make electrons heavier are left out."], "values": {"plasma_frequency_eV": 4.85, "rms_fermi_velocity_1e5_m_per_s": 5.49, "resistivity_times_mean_free_path_1e-16_ohm_m2": 12.4, "lowest_plasma_frequency_eV": 4.5, "highest_plasma_frequency_eV": 5.49, "resistivity_times_mean_free_path_along_best_axis_1e-16_ohm_m2": 9.34, "resistivity_times_mean_free_path_along_worst_axis_1e-16_ohm_m2": 14.8}, "structure": {"cell": {"a": 5.112, "c": 24.748}, "sites": [["Ca", "3a", 0, 0, 0], ["Ca", "6c", 0, 0, 0.1422], ["Ni", "3b", 0, 0, 0.5], ["Cu", "6c", 0, 0, 0.3319], ["Cu", "18h", 0.1647, 0.8353, 0.4146]], "relaxed_in": "r²SCAN", "starting_structure": "a calculated one from the Open Quantum Materials Database"}, "ground_state": {"method": "r²SCAN", "program": "dft", "energy_above_hull_meV_per_atom": 8, "magnetic_order": "none"}, "notes_on_the_results": {"notes": ["The plasma frequency is 4.50 eV in the ab plane and 5.49 along c, with a root mean square of 4.85. On their own k-mesh, these sums have 0.46 states per eV and atom at the Fermi level.", "The resistivity times λ is 14.8 × 10⁻¹⁶ Ω m² in the ab plane and 9.34 along c, with a harmonic mean of 12.4."]}, "run_times": {"this_property": ["r²SCAN single point with band energies (12 atoms, 256 k-points, bands at 58 k-points): 54 s on 4 vCPUs (Intel Xeon).", "r²SCAN single point with band energies, 11 runs (12 atoms, 256 k-points): from 18 s (bands at 132 k-points) to 63 s (bands at 320 k-points) on 16 vCPUs (Intel Xeon), summing to 7.0 min.", "BoltzTraP2, band interpolation and Boltzmann transport, 5 runs (12 atoms, 7 bands): from 6 s (132 irreducible k-points) to 41 s (2,128 irreducible k-points) on 4 vCPUs (Intel Xeon), summing to 82 s.", "Together these used 2.0 vCPU-hours."]}}